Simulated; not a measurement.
{"material": "amorphous Zr₂Al₂O₇", "defect": "Y in place of Zr", "method": "These results are calculated by density functional theory, in the hybrid HSE06 unless a key names another functional. The film is modelled by 6 periodic cells, with no surface, which were chosen from 8 for a low energy and a wide gap. First the learned potential PET-MAD-S 1.6 quenched them from the melt at about 60 K/ps, with springs to keep hot anions from pairing. r²SCAN then aged each by keeping whichever of over 100 local disturbances lowered it, and r²SCAN+rVV10 relaxed it to zero stress. Plain r²SCAN then relaxed its atoms once more. Each site is a random Zr atom of a cell. The film only relaxes about the defect, and isn't melted or annealed with it, so an impurity that was there during growth may be bonded otherwise. Our plane-wave PAW DFT code relaxed each charge at fixed volume and spin, first in r²SCAN (500 eV) from distorted starts and from the neighbouring charges' structures, and then in HSE06 (450 eV) from the best of those, at Γ. Spin–orbit coupling and zero-point motion are left out. Charged cells have Kumagai and Oba's correction, and vertical levels that of Gake et al., both in our own code, with the film's dielectric constants from perturbation theory in r²SCAN, at Γ in one to three of its cells.", "known_error": "In our tests, mostly on vacancies, H and main-group guests in oxides and nitrides, a site's thermodynamic level in HSE06 moved by 0.05 eV in VASP at the same structures (root mean square), by 0.2 in a cell four times as large, and by 0.2 with 60% more starts, which moved a mean of six sites by 0.1. Most hardly moved, and a few by 1 eV or more. Those starts moved HSE06's vertical levels by 0.4 eV, and formation energies in both HSE06 and r²SCAN by 0.2, apart from two sites in Si₃N₄. Where we compared them, HSE06's gaps of such cells lay from about 1.5 eV under measured ones (SiO₂ and AlN) to about 1 over (Nb₂O₅), so whether a level near an edge is in a real film's gap isn't settled.", "check_against_measurements": "In HSE06, eleven vertical levels in amorphous oxides were 0.9 eV from measured absorption, photoemission and detrapping energies (root mean square), which misses our bar of 0.6, though an absorption also has the attraction that these leave out. The error in a change was 1.2 eV, against 2.1 for predicting none. HSE06's thermodynamic levels in two silicate glasses failed against redox potentials in melts: under 80% of pairs were in order, and changes were worse than predicting none. A melt compensates each charge and these cells don't, and the errors follow the defect's charge, by about 1 eV for each unit.", "definitions": "A level is the Fermi level at which two relaxed charges are equal in energy, whatever barrier lies between them. A vertical level keeps the atoms of its first charge, and has no attraction between electron and hole. Each method's edges are its own highest filled and lowest empty levels of the same cell with nothing added. They can be tail states, and they and the film's own traps can lie on the miscoordinated atoms that a fast quench leaves. U is the level at which a charge gains an electron less that at which it loses one. It is given only at sites where every carrier is on or beside the defect, and the spin on the Y changes in both steps with no bond between anions made or broken, so its mean needn't be the difference of the mean levels. A carrier counts as spread if under about half of it lies in a sphere of 15 atoms' volume. So small a cell can't hold a shallow, hydrogen-like state. A state with no unpaired electron is spin-restricted. Each method has its own state of each charge, which is the lowest that it found, except that one with a spread carrier has to be 0.7 eV lower to count, and one with a carrier trapped elsewhere 0.5 eV. Charges that weren't tried can be lower, as the film itself can trap further carriers. A bond is any contact within 0.45 Å of the covalent radii's sum that no third atom bridges at over 80°. Formation energies have the Fermi level at the method's own valence edge, and exchange atoms with hcp Y and ω-Zr. They leave out what the glass itself gained, where undoing the defect shows a gain. If the Y held all the change, its formal valence would be the charge plus 4. An atom's spin or share is that in its Voronoi cell.", "charges_tried": ["0", "−1"], "site": "4 of 6", "place_angstrom": [0.79, 5.48, 7.75], "bonds_of_the_Zr_that_was_there_in_r2scan": "O at 2.06, O at 2.07, O at 2.10, O at 2.15, O at 2.20, O at 2.26, O at 2.35 Å", "the_host_cells_atoms_by_number_of_bonds_in_r2scan": {"Al": {"4": 10, "5": 8, "6": 2}, "O": {"2": 2, "3": 54, "4": 13, "5": 1}, "Zr": {"5": 1, "6": 8, "7": 10, "8": 1}}, "structure_before_relaxing_made_from_the_r2scan_host": {"lattice_angstrom": [[10.825, 0.363, -0.146], [0.36, 10.8, 0.11], [-0.147, 0.114, 10.931]], "positions_angstrom": {"Al1": [8.62, 1.6, 8.9], "Al2": [7.58, 10.21, 0.3], "Al3": [9.9, 3.07, 6.56], "Al4": [7.28, 7.01, 9.49], "Al5": [2.55, 7.29, 1.94], "Al6": [4.23, 2.61, 1.33], "Al7": [7.4, 5.77, 1.21], "Al8": [0.47, 0.32, 7.69], "Al9": [0.63, 0.97, 4.49], "Al10": [3.41, 1.1, 4.15], "Al11": [5.43, 6.5, 3.53], "Al12": [4.3, 4.5, 7.26], "Al13": [2.96, 9.18, 3.81], "Al14": [6.0, 3.12, 3.83], "Al15": [-0.04, 1.85, 0.77], "Al16": [7.26, 8.46, 2.86], "Al17": [5.66, 9.37, 5.38], "Al18": [8.4, 4.58, 8.65], "Al19": [2.14, 2.72, 6.81], "Al20": [8.94, 8.15, 7.1], "O21": [10.21, 2.54, 4.97], "O22": [6.53, 9.32, 1.5], "O23": [3.67, 8.76, 9.24], "O24": [0.43, 10.71, 1.55], "O25": [4.21, 10.71, 0.08], "O26": [4.81, 0.51, 8.17], "O27": [4.79, 2.16, 4.75], "O28": [2.15, 1.82, 5.27], "O29": [8.53, 4.0, 7.0], "O30": [3.69, 6.69, 3.3], "O31": [4.61, 6.11, 6.29], "O32": [0.76, 6.1, 5.64], "O33": [2.18, 10.78, 3.63], "O34": [6.29, 4.76, 0.22], "O35": [-0.23, 4.74, 3.29], "O36": [3.4, 4.2, 1.33], "O37": [8.05, 9.9, 3.7], "O38": [4.32, 10.17, 4.61], "O39": [8.63, 4.89, 4.64], "O40": [10.26, 11.22, 3.91], "O41": [4.17, 5.38, 8.77], "O42": [3.5, 7.03, 0.4], "O43": [6.34, 9.62, 10.0], "O44": [1.32, 6.0, 1.52], "O45": [7.97, 8.26, 8.53], "O46": [9.11, 2.29, 1.45], "O47": [7.23, 1.41, 7.67], "O48": [8.36, 7.0, 5.92], "O49": [5.66, 8.69, 7.03], "O50": [9.15, 9.68, 1.04], "O51": [2.59, 8.17, 5.22], "O52": [3.8, 2.76, 7.63], "O53": [1.46, 5.86, 9.66], "O54": [1.82, 1.6, 0.18], "O55": [6.36, 6.85, 2.08], "O56": [3.65, 8.99, 2.11], "O57": [10.57, 7.65, 7.48], "O58": [10.7, 8.15, 10.39], "O59": [1.82, 1.35, 8.07], "O60": [0.53, 3.49, 7.22], "O61": [8.59, 10.71, 9.57], "O62": [8.31, 6.47, 10.85], "O63": [1.35, 8.34, 2.83], "O64": [5.57, 7.18, 9.95], "O65": [4.28, 2.88, 10.47], "O66": [8.04, 4.44, 2.07], "O67": [5.87, 3.84, 6.74], "O68": [10.41, 8.63, 4.76], "O69": [6.79, 1.08, 0.3], "O70": [8.05, 3.19, 9.64], "O71": [8.78, 9.86, 6.69], "O72": [3.44, 1.49, 2.39], "O73": [2.33, 7.25, 7.62], "O74": [7.53, 2.31, 4.31], "O75": [1.0, 10.54, 6.13], "O76": [5.95, 4.93, 4.22], "O77": [0.12, 3.72, 0.63], "O78": [2.59, 4.58, 6.71], "O79": [10.08, 1.5, 10.01], "O80": [9.78, 1.59, 7.48], "O81": [2.48, 4.45, 4.0], "O82": [8.9, 7.62, 2.83], "O83": [6.11, 8.03, 4.27], "O84": [0.55, 2.24, 2.78], "O85": [1.88, 9.37, 0.04], "O86": [9.94, 5.39, 8.88], "O87": [7.17, 5.76, 8.25], "O88": [0.75, 9.53, 8.53], "O89": [5.77, 2.88, 2.13], "O90": [6.55, 10.82, 5.9], "Zr91": [4.49, 7.41, 8.03], "Zr92": [1.76, 7.99, 9.61], "Zr93": [8.18, 0.37, 4.97], "Zr94": [7.35, 2.85, 0.66], "Zr95": [2.52, 10.81, 1.46], "Zr96": [4.41, 5.19, -0.19], "Zr97": [9.41, 3.4, 3.21], "Zr98": [10.46, 10.26, 10.58], "Zr99": [5.48, 1.82, 6.74], "Zr100": [9.79, 6.57, 4.32], "Zr101": [1.53, 4.06, 2.33], "Zr102": [7.21, 5.27, 6.0], "Zr103": [2.76, 5.99, 5.14], "Zr104": [10.26, 9.55, 2.82], "Zr105": [10.56, 6.12, 10.76], "Zr106": [4.77, 8.91, 11.19], "Zr107": [3.39, 1.39, 9.45], "Zr108": [0.95, 8.51, 6.37], "Zr109": [7.04, 10.16, 8.16], "Y110": [0.79, 5.48, 7.75]}}, "gap_in_hse06_ev": 5.17, "gap_in_r2scan_ev": 4.0, "levels": [{"charges": "0/−1", "above_valence_edge_in_hse06_ev": 0.87, "below_conduction_edge_in_hse06_ev": 4.3, "above_valence_edge_in_r2scan_ev": 0.22, "notes_on_hse06": ["Here a carrier lies mainly on the film's atoms beyond the defect's first neighbours at charge 0, in a trap that the film has anyway or that the defect made."]}], "states_in_hse06": [{"charge": "0", "unpaired_electrons": 1, "carriers": "some trapped elsewhere in the film", "lowest_of_the_charges_tried_at_fermi_levels": "below 0.87 eV", "formation_energy_in_r2scan_ev": 1.95, "bonds_of_the_added_Y": "O at 2.17, O at 2.20, O at 2.24, O at 2.27, O at 2.33, O at 2.37, O at 2.48 Å", "atoms_with_most_spin": [{"atom": "O63", "spin": 0.57, "from_the_added_atom_angstrom": 5.6, "bonds": "Al at 1.84, Zr at 2.20 Å"}, {"atom": "O44", "spin": 0.39, "from_the_added_atom_angstrom": 4.8, "bonds": "Al at 1.84, Zr at 2.18, Zr at 2.22 Å"}], "other_minima": [{"uncorrected_energy_over_this_in_hse06_ev": 0.94, "unpaired_electrons": 1}], "unpaired_electrons_tried_in_either_method": [1], "starts": {"HSE06": 3, "r²SCAN": 9}, "largest_force_ev_per_angstrom": 0.019, "relaxed_positions_of_atoms_that_moved_over_0.15_angstrom": {"Al13": [3.17, 9.29, 3.91], "O21": [10.13, 2.42, 4.99], "O24": [0.36, 10.51, 1.63], "O33": [2.1, 10.64, 3.62], "O38": [4.4, 10.3, 4.65], "O42": [3.65, 7.0, 0.48], "O53": [1.48, 5.98, 9.79], "O54": [1.69, 1.63, 0.37], "O56": [3.53, 8.93, 2.2], "O60": [0.61, 3.35, 7.17], "O63": [1.06, 7.87, 2.66], "O78": [2.69, 4.49, 6.56], "Zr107": [3.52, 1.3, 9.38]}}, {"charge": "−1", "unpaired_electrons": 0, "lowest_of_the_charges_tried_at_fermi_levels": "above 0.87 eV", "formation_energy_in_r2scan_ev": 2.17, "correction_included_in_hse06_ev": 0.12, "bonds_of_the_added_Y": "O at 2.16, O at 2.20, O at 2.23, O at 2.26, O at 2.33, O at 2.37, O at 2.46 Å", "unpaired_electrons_tried_in_either_method": [0], "starts": {"HSE06": 1, "r²SCAN": 7}, "largest_force_ev_per_angstrom": 0.024, "relaxed_positions_of_atoms_that_moved_over_0.15_angstrom": {"O53": [1.47, 5.96, 9.79], "O78": [2.66, 4.51, 6.58]}}]}